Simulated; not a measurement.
{"formula": "Th5Ge4As", "space_group": "I4/m", "property": "optical response and colour of a metal", "method": {"name": "r²SCAN", "program": "dft", "known_error": "In our tests on 21 metals, its reflectance near 633 nm missed the measured one by 4 percentage points in the median, but by 19 to 28 in copper, TiN and AuAl₂, and in an earlier test by 38 in VN."}, "notes": ["The spectrum is that of independent particles, without local fields or spin–orbit coupling. The free electrons' damping isn't calculated, but taken as 0.1 eV. The transitions between bands are smeared by 0.1 eV, and their lifetimes, which would smooth peaks and dips, are left out.", "A reflectance is a flat surface's at normal incidence, and the colour is that of its mirror reflection in daylight. They and ε are means over polarisations. The film is free-standing and has that mean ε, and the sunlight is AM1.5G. The sphere is far smaller than the wavelength, and a value for a range is a mean over photon energy. The dip is the lowest clear local minimum from 390 to 750 nm, and its place is only rough.", "The lowest plasmon is taken as the first energy at which ε₁ rises through zero with an ε₂ under 2, or under 5 if that zero is sharp. The strongest peak of energy loss can lie far higher. Over 8 eV ε₁ often grazes zero, so the plasmon can be many eV wide, and another zero could have counted. Its energy hasn't been tested against measurement."], "structure": {"cell": {"a": 9.62, "c": 6.079}, "sites": [["Th", "2a", 0, 0, 0], ["Th", "8h", 0.1987, 0.3998, 0], ["Ge", "8h", 0.1004, 0.7012, 0], ["As", "2b", 0, 0, 0.5]], "relaxed_in": "r²SCAN", "starting_structure": "a calculated one from the Alexandria database"}, "values": {"unscreened_plasma_energy_of_free_electrons_eV": 2.81, "polarisation_of_plasmon_and_onset": "none, as they are those of the mean ε", "lowest_plasmon_eV": 11.51, "interband_onset_eV": null, "reflectance_percent": {"450 nm": 42, "550 nm": 41, "633 nm": 40, "650 nm": 40}, "permittivity_at_633_nm": {"ε1": 7.2, "ε2": 12}, "dip_in_reflectance": {"wavelength_nm": 600, "reflectance_percent": 39}, "interband_ε2": {"0.5 eV": 4.5, "0.75 eV": 9.2, "1 eV": 17, "1.25 eV": 19, "1.5 eV": 16, "2 eV": 12, "3 eV": 14, "5 eV": 8.2}, "colour_CIELAB": {"L*": 70, "a*": -1, "b*": -2, "C*": 2}, "sunlight_absorbed_by_an_opaque_piece_percent": 56, "daylight_through_a_10_nm_film_percent": 33, "width_of_hyperbolic_range_eV": 0.0, "absorption_of_a_small_sphere_in_water_um2_per_um3": {"400 to 700 nm": 12, "700 to 1350 nm": 5.6}, "mean_interband_ε2_from_800_to_2500_nm": 14}, "ground_state": {"method": "r²SCAN", "program": "dft", "energy_above_hull_meV_per_atom": 0, "magnetic_order": "none"}, "notes_on_the_results": {"notes": ["The free electrons' plasma energy is 2.81 eV (2.8 across c and 2.9 along c). The mean ε₁ first rises through zero at 0.58 eV, but with an ε₂ of 8.7 that is too damped to count as a plasmon. The lowest zero that is sharp, or has little loss, is the plasmon at 11.51 eV.", "Up to 8 eV, the mean ε₂ of the transitions between bands has local peaks of 19 at 1.2 eV, 14 at 3.0 eV and 18 at 6.1 eV. It is already over 1 at 0.3 eV, the lowest energy that is looked at, so no onset is given. A clear window, in which it stays under 1 just above the plasmon, is looked for only where the plasmon lies under 5 eV.", "Between 0.5 and 5 eV, a small sphere of it in water absorbs with its most prominent peak at 4.36 eV, where its cross-section for each volume is 50 μm² per μm³ and ε is 0.23 + 7.4i for the polarisation that absorbs most. The sphere's plasmon needs ε₁ near −3.5 and a small ε₂.", "From 3.88 eV to 4.11 eV, ε₁ is negative for one polarisation and positive for another. But to count as hyperbolic it has to be larger in size than ε₂ in both, and no such range is 0.05 eV wide. Within that stretch it comes nearest at 3.95 eV, where ε is −1.4 + 8.5i across c and 1.2 + 7.6i along c."]}, "run_times": {"this_property": ["r²SCAN single point with independent-particle optics (10 atoms, 256 k-points, 128-point k-mesh for the optics, 205 bands, k·p interpolation between the k-points): 2.5 min on 4 vCPUs (Intel Xeon)."]}}